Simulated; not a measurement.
{"series": "XPS lines: interstitial H in a stack of Al₂O₃ on GaN(0001), by its depth at interface 2, the N face, (000-1), of GaN under Al₂O₃", "what_changes": "its depth. The atom with the hole differs too, as each member says", "about": "These values are gathered from the members' own records, and the series may have further members that aren't given here. A pair of members is compared in the methods that have both. The methods disagree on it if two put it in opposite orders, each by more than any stated margin, and it's otherwise too close to tell if one is within that margin. Signs are counted likewise. A percentage is null where the mean size is within the margin. Agreement between methods doesn't show that they're right.", "quantities": [{"quantity": "the change that the defect makes in an atom's Al 2p binding energy, in eV, with the defect in charge −1", "methods_and_checks": ["XPS binding energies by ΔSCF in VASP 6.6.1, with plane waves to 420 eV and PAW potentials, in the screened hybrid HSE06, the meta-GGA r²SCAN and the GGA PBEsol, each self-consistent. A binding energy is the total energy with one core electron taken from one atom, less the ground state's, with the atoms held. The valence electrons relax about the hole. The hole is spherical and has no spin, and the other core electrons are frozen, so there are no multiplets, spin–orbit splittings, satellites or widths. The structures were relaxed beforehand in our DFT code's HSE06. The runs have the one k-point (¼, ¼, ¼). The electron leaves the cell, and the hole's periodic images are removed by this study's own solution of Komsa and Pasquarello's model, with the layers' calculated optical permittivities. That leaves a lone hole at its nearest interface, with the thick layer on each side going on for ever, and with any layer of under 8.5 Å between them as it is. No layer has free carriers. The defect has the lowest form that a search found near its site, from starts that were built by rule or proposed by learned potentials. It's named as it was built, and its bonds show what it became. Only a few of the added and near atoms have a hole. Most near ones were picked for a bond to an added atom or for the largest change of their potential in our DFT code, so they aren't typical. Each charge has the spin that a search for lower electronic states found in our DFT code, and keeps it with the hole. Of the charges that stayed at the defect, those given are up to three that HSE06 has lowest as the Fermi level crosses the gap of GaN, with the one at its top, and the neutral one of a bare O vacancy. None under −4 was tried, and those over +4 only for some impurities and added protons. The defect's own images are removed by that model too, with static permittivities, and its cell is lined up with the clean stack at the far atoms. Each binding energy is calculated as a difference from the same line in a gas, and put on an absolute scale by the measured Al 2p at 79.33 eV in Al(C₅H₇O₂)₃ (as given in Schaaf, Lawrence Berkeley Laboratory preprint LBL-4176, 1975, on an old scale that is probably about 0.2 eV low). A shift uses no measured value. The valence edge of GaN is its bulk's, at the layer's middle in the clean stack, in each functional's own bands, and a crystal's includes spin–orbit coupling. Its distance from this cell's last filled level is our DFT code's, with r²SCAN's for PBEsol. A measurement from the Fermi level is higher by that level's height over the edge. Against measurements, this study's HSE06 values (r²SCAN's at metals) were off on average by 0.32 eV (28.4%) in 55 shifts of atoms at interfaces or defects (with the right sign in 50 of the 51 of 0.3 eV or more), 0.33 eV (12.1%) in 16 shifts between layers (with the right sign in 16 of the 16 of 0.3 eV or more) and 0.42 eV (42% of a typical shift of 1 eV) in 38 lines counted from another element's or from a metal's Fermi level. Our marks are 25% with nine right signs in ten for each of the first two groups, and 0.5 eV for the third. By those, the first misses. Without GeO₂'s values, whose miss led us to change Ge's PAW file, the first group was 0.29 eV (26.6%) off, and the first misses. 49 more measured values have no calculated one. A measured peak's assignment to a bonding is itself often inferred, and some were measured on another shell, as Ga's and Ge's 3d. As a test of the frozen core, HSE06's shifts between gas molecules were set against all-electron ΔSCF in PySCF: Al 2p was, on average over 2 shifts, 0.15 eV (12%) off. Each value is one atom's, in one small model, and atoms of one bonding differ by a few tenths of an eV in a glass. The core is frozen but for the hole."], "members": [{"member": "interstitial H, 5.2 Å into the amorphous Al₂O₃ from interface 1: Al252, bonded to the added H, with bonds to four O and one H", "note": "With the defect in charge −1, O263 lies 1.3 Å from its own site in the clean stack.", "HSE06": -1.07, "r²SCAN": -1.05, "PBEsol": -1.02}, {"member": "interstitial H, 5.0 Å into the amorphous Al₂O₃ from interface 2: Al203, bonded to the added H, with bonds to five O and one H", "HSE06": -0.81, "r²SCAN": -0.8, "PBEsol": -0.79}, {"member": "interstitial H, 3.2 Å into the amorphous Al₂O₃ from interface 2: Al248, bonded to the added H, with bonds to five O and one H", "note": "With the defect in charge −1, 4 bonds beyond the defect's own atoms have formed or broken, so the changes include a rearrangement of the stack.", "HSE06": -0.91, "r²SCAN": -0.9, "PBEsol": -0.88}], "agreement": {"margin": 0.1, "all methods": {"on_each_member's_sign": {"agree": 3, "disagree": 0}, "on_each_pair's_order": {"agree": 2, "disagree": 0, "too_close_to_tell": 1}}, "r²SCAN against HSE06": {"on_each_member's_sign": {"agree": 3, "disagree": 0}, "on_each_pair's_order": {"agree": 2, "disagree": 0, "too_close_to_tell": 1}, "mean_difference": 0.0133, "mean_absolute_difference_as_percent_of_the_mean_size": 1.4, "mean_absolute_difference_in_changes_between_members_as_percent_of_their_mean_size": 3.8}, "PBEsol against HSE06": {"on_each_member's_sign": {"agree": 3, "disagree": 0}, "on_each_pair's_order": {"agree": 2, "disagree": 0, "too_close_to_tell": 1}, "mean_difference": 0.0333, "mean_absolute_difference_as_percent_of_the_mean_size": 3.6, "mean_absolute_difference_in_changes_between_members_as_percent_of_their_mean_size": 11.5}}}, {"quantity": "the change that the defect makes in an atom's O 1s binding energy, in eV, with the defect in charge −1", "methods_and_checks": ["XPS binding energies by ΔSCF in VASP 6.6.1, with plane waves to 420 eV and PAW potentials, in the screened hybrid HSE06, the meta-GGA r²SCAN and the GGA PBEsol, each self-consistent. A binding energy is the total energy with one core electron taken from one atom, less the ground state's, with the atoms held. The valence electrons relax about the hole. The hole is spherical and has no spin, and the other core electrons are frozen, so there are no multiplets, spin–orbit splittings, satellites or widths. The structures were relaxed beforehand in our DFT code's HSE06. The runs have the one k-point (¼, ¼, ¼). The electron leaves the cell, and the hole's periodic images are removed by this study's own solution of Komsa and Pasquarello's model, with the layers' calculated optical permittivities. That leaves a lone hole at its nearest interface, with the thick layer on each side going on for ever, and with any layer of under 8.5 Å between them as it is. No layer has free carriers. The defect has the lowest form that a search found near its site, from starts that were built by rule or proposed by learned potentials. It's named as it was built, and its bonds show what it became. Only a few of the added and near atoms have a hole. Most near ones were picked for a bond to an added atom or for the largest change of their potential in our DFT code, so they aren't typical. Each charge has the spin that a search for lower electronic states found in our DFT code, and keeps it with the hole. Of the charges that stayed at the defect, those given are up to three that HSE06 has lowest as the Fermi level crosses the gap of GaN, with the one at its top, and the neutral one of a bare O vacancy. None under −4 was tried, and those over +4 only for some impurities and added protons. The defect's own images are removed by that model too, with static permittivities, and its cell is lined up with the clean stack at the far atoms. Each binding energy is calculated as a difference from the same line in a gas, and put on an absolute scale by the measured O 1s at 539.9 eV in H₂O (as given in Huang, J. Chem. Theory Comput., 20, 7990, 2024). A shift uses no measured value. The valence edge of GaN is its bulk's, at the layer's middle in the clean stack, in each functional's own bands, and a crystal's includes spin–orbit coupling. Its distance from this cell's last filled level is our DFT code's, with r²SCAN's for PBEsol. A measurement from the Fermi level is higher by that level's height over the edge. Against measurements, this study's HSE06 values (r²SCAN's at metals) were off on average by 0.32 eV (28.4%) in 55 shifts of atoms at interfaces or defects (with the right sign in 50 of the 51 of 0.3 eV or more), 0.33 eV (12.1%) in 16 shifts between layers (with the right sign in 16 of the 16 of 0.3 eV or more) and 0.42 eV (42% of a typical shift of 1 eV) in 38 lines counted from another element's or from a metal's Fermi level. Our marks are 25% with nine right signs in ten for each of the first two groups, and 0.5 eV for the third. By those, the first misses. Without GeO₂'s values, whose miss led us to change Ge's PAW file, the first group was 0.29 eV (26.6%) off, and the first misses. 49 more measured values have no calculated one. A measured peak's assignment to a bonding is itself often inferred, and some were measured on another shell, as Ga's and Ge's 3d. Of the shifts in the first two groups, O's 12 were 0.50 eV (32.1%) off. As a test of the frozen core, HSE06's shifts between gas molecules were set against all-electron ΔSCF in PySCF: O 1s was, on average over 15 shifts, 0.02 eV (1%) off. Each value is one atom's, in one small model, and atoms of one bonding differ by a few tenths of an eV in a glass. The core is frozen but for the hole."], "members": [{"member": "interstitial H, 5.2 Å into the amorphous Al₂O₃ from interface 1: O172, 4.0 Å from the defect's centre, with bonds to three Al", "note": "With the defect in charge −1, O263 lies 1.3 Å from its own site in the clean stack.", "HSE06": -1.33, "r²SCAN": -1.32, "PBEsol": -1.24}, {"member": "interstitial H, 5.2 Å into the amorphous Al₂O₃ from interface 1: O263, 2.4 Å from the defect's centre, with bonds to three Al", "note": "With the defect in charge −1, O263 lies 1.3 Å from its own site in the clean stack.", "HSE06": -0.98, "r²SCAN": -1.0, "PBEsol": -0.93}, {"member": "interstitial H, 5.0 Å into the amorphous Al₂O₃ from interface 2: O184, 3.0 Å from the defect's centre, with bonds to three Al", "HSE06": -0.29, "r²SCAN": -0.28, "PBEsol": -0.26}, {"member": "interstitial H, 5.0 Å into the amorphous Al₂O₃ from interface 2: O237, 2.8 Å from the defect's centre, with bonds to four Al", "HSE06": -0.42, "r²SCAN": -0.41, "PBEsol": -0.39}, {"member": "interstitial H, 3.2 Å into the amorphous Al₂O₃ from interface 2: O193, 2.6 Å from the defect's centre, with bonds to three Al", "note": "With the defect in charge −1, 4 bonds beyond the defect's own atoms have formed or broken, so the changes include a rearrangement of the stack.", "HSE06": -0.64, "r²SCAN": -0.63, "PBEsol": -0.59}, {"member": "interstitial H, 3.2 Å into the amorphous Al₂O₃ from interface 2: O254, 2.6 Å from the defect's centre, with bonds to three Al", "note": "With the defect in charge −1, 4 bonds beyond the defect's own atoms have formed or broken, so the changes include a rearrangement of the stack.", "HSE06": -0.81, "r²SCAN": -0.81, "PBEsol": -0.76}], "agreement": {"margin": 0.1, "all methods": {"on_each_member's_sign": {"agree": 6, "disagree": 0}, "on_each_pair's_order": {"agree": 15, "disagree": 0}}, "r²SCAN against HSE06": {"on_each_member's_sign": {"agree": 6, "disagree": 0}, "on_each_pair's_order": {"agree": 15, "disagree": 0}, "mean_difference": 0.00333, "mean_absolute_difference_as_percent_of_the_mean_size": 1.3, "mean_absolute_difference_in_changes_between_members_as_percent_of_their_mean_size": 2.6}, "PBEsol against HSE06": {"on_each_member's_sign": {"agree": 6, "disagree": 0}, "on_each_pair's_order": {"agree": 15, "disagree": 0}, "mean_difference": 0.05, "mean_absolute_difference_as_percent_of_the_mean_size": 6.7, "mean_absolute_difference_in_changes_between_members_as_percent_of_their_mean_size": 5.1}}}, {"quantity": "the change that the defect makes in an atom's Al 2p binding energy, in eV, with the defect in charge +1", "methods_and_checks": ["XPS binding energies by ΔSCF in VASP 6.6.1, with plane waves to 420 eV and PAW potentials, in the screened hybrid HSE06, the meta-GGA r²SCAN and the GGA PBEsol, each self-consistent. A binding energy is the total energy with one core electron taken from one atom, less the ground state's, with the atoms held. The valence electrons relax about the hole. The hole is spherical and has no spin, and the other core electrons are frozen, so there are no multiplets, spin–orbit splittings, satellites or widths. The structures were relaxed beforehand in our DFT code's HSE06. The runs have the one k-point (¼, ¼, ¼). The electron leaves the cell, and the hole's periodic images are removed by this study's own solution of Komsa and Pasquarello's model, with the layers' calculated optical permittivities. That leaves a lone hole at its nearest interface, with the thick layer on each side going on for ever, and with any layer of under 8.5 Å between them as it is. No layer has free carriers. The defect has the lowest form that a search found near its site, from starts that were built by rule or proposed by learned potentials. It's named as it was built, and its bonds show what it became. Only a few of the added and near atoms have a hole. Most near ones were picked for a bond to an added atom or for the largest change of their potential in our DFT code, so they aren't typical. Each charge has the spin that a search for lower electronic states found in our DFT code, and keeps it with the hole. Of the charges that stayed at the defect, those given are up to three that HSE06 has lowest as the Fermi level crosses the gap of GaN, with the one at its top, and the neutral one of a bare O vacancy. None under −4 was tried, and those over +4 only for some impurities and added protons. The defect's own images are removed by that model too, with static permittivities, and its cell is lined up with the clean stack at the far atoms. Each binding energy is calculated as a difference from the same line in a gas, and put on an absolute scale by the measured Al 2p at 79.33 eV in Al(C₅H₇O₂)₃ (as given in Schaaf, Lawrence Berkeley Laboratory preprint LBL-4176, 1975, on an old scale that is probably about 0.2 eV low). A shift uses no measured value. The valence edge of GaN is its bulk's, at the layer's middle in the clean stack, in each functional's own bands, and a crystal's includes spin–orbit coupling. Its distance from this cell's last filled level is our DFT code's, with r²SCAN's for PBEsol. A measurement from the Fermi level is higher by that level's height over the edge. Against measurements, this study's HSE06 values (r²SCAN's at metals) were off on average by 0.32 eV (28.4%) in 55 shifts of atoms at interfaces or defects (with the right sign in 50 of the 51 of 0.3 eV or more), 0.33 eV (12.1%) in 16 shifts between layers (with the right sign in 16 of the 16 of 0.3 eV or more) and 0.42 eV (42% of a typical shift of 1 eV) in 38 lines counted from another element's or from a metal's Fermi level. Our marks are 25% with nine right signs in ten for each of the first two groups, and 0.5 eV for the third. By those, the first misses. Without GeO₂'s values, whose miss led us to change Ge's PAW file, the first group was 0.29 eV (26.6%) off, and the first misses. 49 more measured values have no calculated one. A measured peak's assignment to a bonding is itself often inferred, and some were measured on another shell, as Ga's and Ge's 3d. As a test of the frozen core, HSE06's shifts between gas molecules were set against all-electron ΔSCF in PySCF: Al 2p was, on average over 2 shifts, 0.15 eV (12%) off. Each value is one atom's, in one small model, and atoms of one bonding differ by a few tenths of an eV in a glass. The core is frozen but for the hole."], "members": [{"member": "interstitial H, 5.3 Å into the amorphous Al₂O₃ from interface 2: Al252, 2.3 Å from the defect's centre, with bonds to five O", "note": "With the defect in charge +1, 6 bonds beyond the defect's own atoms have formed or broken, so the changes include a rearrangement of the stack.", "HSE06": 0.27, "r²SCAN": 0.26, "PBEsol": 0.24}, {"member": "interstitial H, 3.5 Å into the amorphous Al₂O₃ from interface 2: Al203, 2.3 Å from the defect's centre, with bonds to five O", "note": "With the defect in charge +1, 5 bonds beyond the defect's own atoms have formed or broken, so the changes include a rearrangement of the stack.", "HSE06": 0.22, "r²SCAN": 0.21, "PBEsol": 0.19}, {"member": "interstitial H, 2.1 Å into the amorphous Al₂O₃ from interface 2: Al248, 2.3 Å from the defect's centre, with bonds to four O", "note": "With the defect in charge +1, 6 bonds beyond the defect's own atoms have formed or broken, so the changes include a rearrangement of the stack.", "HSE06": 0.5, "r²SCAN": 0.48, "PBEsol": 0.48}], "agreement": {"margin": 0.1, "all methods": {"on_each_member's_sign": {"agree": 3, "disagree": 0}, "on_each_pair's_order": {"agree": 2, "disagree": 0, "too_close_to_tell": 1}}, "r²SCAN against HSE06": {"on_each_member's_sign": {"agree": 3, "disagree": 0}, "on_each_pair's_order": {"agree": 2, "disagree": 0, "too_close_to_tell": 1}, "mean_difference": -0.0133, "mean_absolute_difference_as_percent_of_the_mean_size": 4.0, "mean_absolute_difference_in_changes_between_members_as_percent_of_their_mean_size": 3.6}, "PBEsol against HSE06": {"on_each_member's_sign": {"agree": 3, "disagree": 0}, "on_each_pair's_order": {"agree": 2, "disagree": 0, "too_close_to_tell": 1}, "mean_difference": -0.0267, "mean_absolute_difference_as_percent_of_the_mean_size": 8.1, "mean_absolute_difference_in_changes_between_members_as_percent_of_their_mean_size": 3.6}}}, {"quantity": "the change that the defect makes in an atom's O 1s binding energy, in eV, with the defect in charge +1", "methods_and_checks": ["XPS binding energies by ΔSCF in VASP 6.6.1, with plane waves to 420 eV and PAW potentials, in the screened hybrid HSE06, the meta-GGA r²SCAN and the GGA PBEsol, each self-consistent. A binding energy is the total energy with one core electron taken from one atom, less the ground state's, with the atoms held. The valence electrons relax about the hole. The hole is spherical and has no spin, and the other core electrons are frozen, so there are no multiplets, spin–orbit splittings, satellites or widths. The structures were relaxed beforehand in our DFT code's HSE06. The runs have the one k-point (¼, ¼, ¼). The electron leaves the cell, and the hole's periodic images are removed by this study's own solution of Komsa and Pasquarello's model, with the layers' calculated optical permittivities. That leaves a lone hole at its nearest interface, with the thick layer on each side going on for ever, and with any layer of under 8.5 Å between them as it is. No layer has free carriers. The defect has the lowest form that a search found near its site, from starts that were built by rule or proposed by learned potentials. It's named as it was built, and its bonds show what it became. Only a few of the added and near atoms have a hole. Most near ones were picked for a bond to an added atom or for the largest change of their potential in our DFT code, so they aren't typical. Each charge has the spin that a search for lower electronic states found in our DFT code, and keeps it with the hole. Of the charges that stayed at the defect, those given are up to three that HSE06 has lowest as the Fermi level crosses the gap of GaN, with the one at its top, and the neutral one of a bare O vacancy. None under −4 was tried, and those over +4 only for some impurities and added protons. The defect's own images are removed by that model too, with static permittivities, and its cell is lined up with the clean stack at the far atoms. Each binding energy is calculated as a difference from the same line in a gas, and put on an absolute scale by the measured O 1s at 539.9 eV in H₂O (as given in Huang, J. Chem. Theory Comput., 20, 7990, 2024). A shift uses no measured value. The valence edge of GaN is its bulk's, at the layer's middle in the clean stack, in each functional's own bands, and a crystal's includes spin–orbit coupling. Its distance from this cell's last filled level is our DFT code's, with r²SCAN's for PBEsol. A measurement from the Fermi level is higher by that level's height over the edge. Against measurements, this study's HSE06 values (r²SCAN's at metals) were off on average by 0.32 eV (28.4%) in 55 shifts of atoms at interfaces or defects (with the right sign in 50 of the 51 of 0.3 eV or more), 0.33 eV (12.1%) in 16 shifts between layers (with the right sign in 16 of the 16 of 0.3 eV or more) and 0.42 eV (42% of a typical shift of 1 eV) in 38 lines counted from another element's or from a metal's Fermi level. Our marks are 25% with nine right signs in ten for each of the first two groups, and 0.5 eV for the third. By those, the first misses. Without GeO₂'s values, whose miss led us to change Ge's PAW file, the first group was 0.29 eV (26.6%) off, and the first misses. 49 more measured values have no calculated one. A measured peak's assignment to a bonding is itself often inferred, and some were measured on another shell, as Ga's and Ge's 3d. Of the shifts in the first two groups, O's 12 were 0.50 eV (32.1%) off. As a test of the frozen core, HSE06's shifts between gas molecules were set against all-electron ΔSCF in PySCF: O 1s was, on average over 15 shifts, 0.02 eV (1%) off. Each value is one atom's, in one small model, and atoms of one bonding differ by a few tenths of an eV in a glass. The core is frozen but for the hole."], "members": [{"member": "interstitial H, 5.3 Å into the amorphous Al₂O₃ from interface 2: O172, 2.8 Å from the defect's centre, with bonds to three Al", "note": "With the defect in charge +1, 6 bonds beyond the defect's own atoms have formed or broken, so the changes include a rearrangement of the stack.", "HSE06": 0.48, "r²SCAN": 0.47, "PBEsol": 0.44}, {"member": "interstitial H, 5.3 Å into the amorphous Al₂O₃ from interface 2: O263, bonded to the added H, with bonds to two Al and one H", "note": "With the defect in charge +1, 6 bonds beyond the defect's own atoms have formed or broken, so the changes include a rearrangement of the stack.", "HSE06": 2.53, "r²SCAN": 2.51, "PBEsol": 2.32}, {"member": "interstitial H, 3.5 Å into the amorphous Al₂O₃ from interface 2: O184, 1.9 Å from the defect's centre, with bonds to three Al", "note": "With the defect in charge +1, 5 bonds beyond the defect's own atoms have formed or broken, so the changes include a rearrangement of the stack.", "HSE06": 0.63, "r²SCAN": 0.63, "PBEsol": 0.61}, {"member": "interstitial H, 3.5 Å into the amorphous Al₂O₃ from interface 2: O237, bonded to the added H, with bonds to two Al and one H", "note": "With the defect in charge +1, 5 bonds beyond the defect's own atoms have formed or broken, so the changes include a rearrangement of the stack.", "HSE06": 1.75, "r²SCAN": 1.74, "PBEsol": 1.6}, {"member": "interstitial H, 2.1 Å into the amorphous Al₂O₃ from interface 2: O193, 1.6 Å from the defect's centre, with bonds to three Al", "note": "With the defect in charge +1, 6 bonds beyond the defect's own atoms have formed or broken, so the changes include a rearrangement of the stack.", "HSE06": 1.11, "r²SCAN": 1.1, "PBEsol": 1.07}, {"member": "interstitial H, 2.1 Å into the amorphous Al₂O₃ from interface 2: O254, bonded to the added H, with bonds to two Al and one H", "note": "With the defect in charge +1, 6 bonds beyond the defect's own atoms have formed or broken, so the changes include a rearrangement of the stack.", "HSE06": 2.08, "r²SCAN": 2.05, "PBEsol": 1.91}], "agreement": {"margin": 0.1, "all methods": {"on_each_member's_sign": {"agree": 6, "disagree": 0}, "on_each_pair's_order": {"agree": 15, "disagree": 0}}, "r²SCAN against HSE06": {"on_each_member's_sign": {"agree": 6, "disagree": 0}, "on_each_pair's_order": {"agree": 15, "disagree": 0}, "mean_difference": -0.0133, "mean_absolute_difference_as_percent_of_the_mean_size": 0.9, "mean_absolute_difference_in_changes_between_members_as_percent_of_their_mean_size": 1.2}, "PBEsol against HSE06": {"on_each_member's_sign": {"agree": 6, "disagree": 0}, "on_each_pair's_order": {"agree": 15, "disagree": 0}, "mean_difference": -0.105, "mean_absolute_difference_as_percent_of_the_mean_size": 7.3, "mean_absolute_difference_in_changes_between_members_as_percent_of_their_mean_size": 9.5}}}]}